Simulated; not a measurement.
{"material": "amorphous SiO₂/largely crystalline HfO₂ with an oxide layer of 75% Pr and 25% Zr", "family": "dipole layers between amorphous silica and largely crystalline hafnia", "design": {"dopant": "Zr", "codopant": "Pr", "share": 75}, "added_cations_1e14_per_cm2": {"Pr": 5.44, "Zr": 1.81}, "method": "Learned potentials made this structure. NEP89 quenched the two films, and PET-MAD relaxed them, and then, with every mass set to 25 u, melted the middle of the stack at 5000 K, held it at 3200 K for 4.5 ps, cooled it to 1400 K in 9 ps and then to 100 K, and relaxed it. r²SCAN in our DFT code at 500 eV (PAW, Γ point, dipole correction) then relaxed it for up to 12 steps, towards 0.12 eV/Å. Atoms tagged 0 stayed where the potentials put them, and those tagged 2 moved as one body. The undoped stacks' and crystalline oxides' values were calculated beforehand in our DFT code, with the same PAW files. A threshold shift is the vacuum step of a blank, which is the same stack with a layer of HfO₂, less this stack's. The learned potential is poor for open 4f shells, so it melted La in place of Pr, and only the DFT relaxation tells the two apart. There Pr is trivalent, with its 4f electrons held in the core, so their levels are left out of the gap.", "check_against_measurements": "This method missed its check: for six elements, differences between mean shifts were 0.32 V off, where 0.25 was allowed and predicting no change gives 0.44. That supports a large change's direction, and not its size. The other quantities are unchecked. No measured shift was compared for Pr. No measured shift was compared for Zr.", "limits": "There is no silicon channel, gate metal or fixed charge, and the layer was put at the interface by hand. The potentials have no explicit long-range electrostatics. PET-MAD's energies favour large dipoles more than r²SCAN's do, so it probably exaggerates differences between layers. The slab's free faces can set its gap. The melt's height is fixed by an assumed volume for each oxide, which the added thickness mostly repeats.", "note": "This is one small glass. Its step scatters from glass to glass by 0.6 to 1.2 V, depending on the layer, so only the mean of many is a prediction. A state's shares are as our DFT code divides it among the atoms, and another division would give other shares.", "caution": "Some of these results are doubtful; see the notes after them.", "zero_of_the_shifts": "The blank only adds HfO₂ to HfO₂, which should shift nothing, yet its vacuum step lies 0.26 ± 0.05 V from that of the stack with no layer, for an unknown cause. So the zero of these shifts is unsure by about that much, and those from the blank were mostly more negative than the measured ones.", "threshold_shift_of_all_cells_V": {"mean": -0.411, "standard_error": 0.062, "cells": 128, "mean_from_the_stack_with_no_layer": -0.146}, "r2SCAN": {"vacuum_step_hafnia_less_silica_eV": -0.615, "slab_gap_eV": 3.788, "highest_filled_state_shares": {"O": 0.95, "Si": 0.0, "Hf": 0.03, "Pr": 0.02, "Zr": 0.0}, "lowest_empty_state_shares": {"O": 0.44, "Si": 0.02, "Hf": 0.02, "Pr": 0.43, "Zr": 0.09}, "threshold_shift_V": -1.208, "largest_force_left_eV_per_angstrom": 0.1, "dopants": {"Pr": {"effective_coordination_number": 4.52, "oxygen_bond_angstrom": 2.368, "share_of_its_oxygens_on_Si": 0.56, "share_of_its_oxygens_on_Hf": 0.36}, "Zr": {"effective_coordination_number": 5.79, "oxygen_bond_angstrom": 2.103, "share_of_its_oxygens_on_Si": 0.36, "share_of_its_oxygens_on_Hf": 0.45}}, "Si_O_Si_bridges": 42, "oxygens_on_one_Si": 12, "O_O_bonds": 0}, "structure_from_the_learned_potentials": {"cell_angstrom": [10.5, 10.5, 29.0], "elements": "O O Si O O O O O O Si Si Si Si O O Si O Si O O O Si Si O O Si O O Si O O O O Si O Si Si O O Si O O O O O O O O Si O O O Si O O O O Si Si Si Si O Si Si O O O O O Si O O Hf O O Hf O Hf Hf O O O Hf Hf O O Hf O Hf O Hf O O O Hf O Hf O O O O O Hf O O O O O O O O O O O O O O O O Hf O O Hf Hf O O O Hf O O Hf Hf O O O Hf O O Hf Hf O Hf Hf Hf O O Pr O O Pr Pr Pr Pr O Zr O O O O O Zr O O O Pr", "tags": "110010010100100011101110111010101001111001101001011001010110000100111010212121212121211122222212111112212222111211112111111211222211222212212122111111111111111111111", "positions_angstrom": [[1.97, 4.245, 11.928], [4.569, 8.379, 9.774], [0.344, 5.976, 6.055], [9.718, 9.804, 5.244], [5.135, 1.755, 9.863], [4.152, 6.838, 7.742], [7.251, 0.693, 5.128], [10.213, 4.655, 10.398], [0.529, 8.757, 7.362], [6.076, 0.787, 10.717], [0.458, 9.596, 8.734], [3.5, 6.407, 6.315], [7.128, 8.321, 13.127], [6.832, 5.11, 6.605], [0.654, 3.058, 7.787], [5.507, 4.121, 6.473], [6.878, 10.367, 9.623], [9.464, 8.461, 11.092], [7.992, 5.514, 9.026], [6.113, 8.684, 7.747], [2.95, 2.212, 8.597], [4.308, 2.935, 9.175], [8.757, 5.406, 10.458], [4.323, 5.068, 5.858], [0.431, 8.566, 11.907], [1.848, 9.262, 11.342], [7.858, 7.035, 13.899], [5.189, 3.599, 7.981], [1.348, 2.034, 8.781], [5.562, 2.706, 5.601], [7.772, 4.769, 11.529], [8.28, 10.356, 7.331], [8.603, 2.064, 14.186], [6.818, 10.139, 8.014], [4.544, 0.043, 5.211], [3.608, 4.101, 11.961], [7.871, 6.276, 15.436], [2.047, 0.218, 11.908], [9.659, 9.278, 9.704], [5.759, 1.071, 5.765], [3.595, 9.379, 7.362], [5.809, 7.848, 12.2], [4.126, 2.728, 12.709], [9.48, 6.137, 6.985], [6.679, 6.975, 16.275], [8.721, 3.647, 7.335], [3.735, 7.748, 5.353], [1.712, 9.158, 9.722], [0.486, 8.895, 5.728], [1.004, 2.386, 10.309], [9.177, 6.923, 10.849], [1.92, 6.02, 6.533], [4.563, 8.34, 8.166], [10.194, 3.097, 12.458], [1.916, 9.595, 5.283], [4.026, 4.028, 10.358], [0.292, 7.362, 5.159], [4.704, 8.69, 11.33], [10.17, 2.513, 13.956], [8.717, 0.44, 5.86], [3.476, 9.358, 5.734], [0.119, 4.393, 5.576], [10.071, 3.192, 6.57], [0.623, 3.629, 11.26], [9.642, 1.796, 5.858], [0.574, 0.648, 8.358], [3.183, 8.398, 11.935], [4.346, 5.256, 12.826], [7.554, 4.674, 15.183], [8.234, 5.179, 7.472], [5.046, 10.265, 11.566], [5.866, 0.78, 7.361], [6.553, 5.922, 22.346], [6.57, 3.133, 19.921], [4.804, 7.036, 22.055], [6.511, 6.902, 18.425], [6.552, 4.549, 23.818], [4.799, 4.225, 19.747], [1.306, 3.259, 23.446], [6.544, 8.359, 19.908], [3.055, 4.55, 23.816], [6.505, 0.402, 20.204], [8.304, 8.509, 23.441], [3.118, 1.646, 18.375], [1.307, 9.764, 21.859], [2.968, 5.654, 20.094], [8.286, 4.337, 19.776], [10.101, 0.358, 20.201], [3.053, 5.922, 22.343], [3.053, 9.799, 23.818], [10.054, 0.676, 22.342], [10.054, 4.552, 23.818], [3.054, 2.109, 23.872], [6.554, 7.359, 23.87], [1.318, 9.397, 19.712], [1.305, 4.513, 21.862], [9.987, 6.904, 18.402], [4.904, 5.605, 18.347], [3.242, 6.185, 16.451], [4.774, 8.114, 18.103], [1.101, 5.429, 18.054], [8.302, 4.514, 21.863], [8.304, 3.258, 23.445], [1.3, 7.97, 18.103], [10.054, 2.11, 23.87], [3.053, 7.358, 23.868], [4.804, 1.787, 22.055], [10.054, 7.362, 23.869], [10.038, 3.148, 20.029], [2.152, 9.388, 14.843], [8.313, 8.237, 18.061], [8.302, 9.763, 21.858], [10.058, 5.698, 20.144], [10.036, 8.334, 19.906], [4.852, 0.35, 18.198], [4.772, 2.859, 18.13], [8.303, 7.038, 22.054], [1.798, 6.131, 14.331], [6.608, 5.667, 20.225], [6.459, 1.667, 18.494], [3.054, 8.36, 19.939], [3.039, 3.117, 19.908], [10.061, 1.658, 18.627], [6.554, 0.673, 22.345], [9.87, 1.485, 16.56], [8.379, 2.962, 18.145], [10.053, 9.802, 23.811], [1.305, 8.509, 23.442], [4.804, 9.76, 21.861], [1.305, 1.79, 22.055], [8.281, 9.465, 19.781], [1.291, 4.244, 19.743], [4.805, 4.511, 21.86], [6.555, 2.109, 23.871], [6.554, 9.8, 23.817], [4.804, 8.506, 23.444], [8.245, 0.39, 18.357], [8.304, 1.79, 22.054], [3.054, 0.673, 22.346], [3.133, 6.881, 18.385], [1.304, 7.039, 22.053], [4.787, 9.49, 19.706], [10.053, 5.924, 22.346], [4.805, 3.258, 23.444], [3.013, 0.397, 20.086], [9.969, 9.462, 15.561], [0.248, 7.693, 14.346], [10.283, 3.715, 15.08], [8.259, 5.652, 18.251], [3.854, 6.945, 14.445], [3.274, 0.8, 13.652], [1.792, 4.347, 16.094], [6.743, 3.466, 12.918], [2.723, 1.536, 16.245], [8.4, 2.968, 16.083], [8.315, 8.944, 12.147], [6.899, 1.666, 16.381], [6.578, 9.332, 14.224], [0.879, 1.456, 14.214], [1.218, 0.223, 18.111], [1.042, 0.236, 15.987], [1.285, 2.822, 18.167], [6.949, 1.58, 11.761], [9.39, 6.571, 15.997], [7.843, 9.875, 16.16]]}, "structure_after_r2SCAN": {"cell_angstrom": [10.5, 10.5, 29.0], "elements": "O O Si O O O O O O Si Si Si Si O O Si O Si O O O Si Si O O Si O O Si O O O O Si O Si Si O O Si O O O O O O O O Si O O O Si O O O O Si Si Si Si O Si Si O O O O O Si O O Hf O O Hf O Hf Hf O O O Hf Hf O O Hf O Hf O Hf O O O Hf O Hf O O O O O Hf O O O O O O O O O O O O O O O O Hf O O Hf Hf O O O Hf O O Hf Hf O O O Hf O O Hf Hf O Hf Hf Hf O O Pr O O Pr Pr Pr Pr O Zr O O O O O Zr O O O Pr", "tags": "110010010100100011101110111010101001111001101001011001010110000100111010212121212121211122222212111112212222111211112111111211222211222212212122111111111111111111111", "positions_angstrom": [[1.876, 4.284, 11.834], [4.507, 8.398, 9.761], [0.344, 5.976, 6.055], [9.718, 9.804, 5.244], [5.078, 1.721, 9.815], [4.152, 6.838, 7.742], [7.251, 0.693, 5.128], [10.145, 4.68, 10.296], [0.529, 8.757, 7.362], [6.032, 0.792, 10.694], [0.458, 9.596, 8.734], [3.5, 6.407, 6.315], [7.029, 8.399, 13.025], [6.832, 5.11, 6.605], [0.654, 3.058, 7.787], [5.507, 4.121, 6.473], [6.858, 10.363, 9.622], [9.406, 8.507, 11.036], [7.952, 5.564, 9.0], [6.113, 8.684, 7.747], [2.938, 2.214, 8.552], [4.284, 2.927, 9.153], [8.707, 5.45, 10.436], [4.323, 5.068, 5.858], [0.355, 8.628, 11.88], [1.788, 9.304, 11.334], [7.776, 7.129, 13.792], [5.189, 3.599, 7.981], [1.346, 2.029, 8.768], [5.562, 2.706, 5.601], [7.719, 4.848, 11.511], [8.28, 10.356, 7.331], [8.37, 2.116, 14.006], [6.818, 10.139, 8.014], [4.544, 0.043, 5.211], [3.502, 4.147, 11.915], [7.632, 6.324, 15.289], [1.991, 0.273, 11.829], [9.621, 9.298, 9.647], [5.759, 1.071, 5.765], [3.595, 9.379, 7.362], [5.735, 7.856, 12.131], [4.018, 2.809, 12.724], [9.48, 6.137, 6.985], [6.378, 6.986, 16.051], [8.721, 3.647, 7.335], [3.735, 7.748, 5.353], [1.687, 9.136, 9.718], [0.486, 8.895, 5.728], [0.975, 2.398, 10.276], [9.168, 6.954, 10.846], [1.92, 6.02, 6.533], [4.563, 8.34, 8.166], [10.08, 3.128, 12.341], [1.916, 9.595, 5.283], [3.997, 4.015, 10.338], [0.292, 7.362, 5.159], [4.631, 8.724, 11.306], [9.952, 2.512, 13.811], [8.717, 0.44, 5.86], [3.476, 9.358, 5.734], [0.119, 4.393, 5.576], [10.071, 3.192, 6.57], [0.536, 3.655, 11.172], [9.642, 1.796, 5.858], [0.574, 0.648, 8.358], [3.115, 8.431, 11.926], [4.206, 5.345, 12.738], [7.335, 4.732, 14.965], [8.234, 5.179, 7.472], [4.99, 10.286, 11.541], [5.866, 0.78, 7.361], [6.208, 5.99, 22.109], [6.247, 3.211, 19.657], [4.46, 7.103, 21.818], [6.174, 6.981, 18.201], [6.207, 4.616, 23.581], [4.466, 4.301, 19.516], [0.961, 3.326, 23.209], [6.219, 8.432, 19.685], [2.71, 4.617, 23.58], [6.139, 0.481, 19.97], [7.96, 8.576, 23.205], [2.789, 1.716, 18.158], [0.962, 9.831, 21.623], [2.629, 5.722, 19.872], [7.965, 4.416, 19.549], [9.78, 0.42, 19.968], [2.708, 5.99, 22.107], [2.709, 9.866, 23.581], [9.71, 0.743, 22.105], [9.709, 4.619, 23.582], [2.71, 2.176, 23.636], [6.21, 7.426, 23.634], [0.983, 9.458, 19.496], [0.961, 4.58, 21.626], [9.661, 6.973, 18.158], [4.571, 5.691, 18.131], [2.931, 6.296, 16.272], [4.445, 8.205, 17.888], [0.766, 5.508, 17.831], [7.958, 4.581, 21.626], [7.96, 3.326, 23.209], [0.973, 8.062, 17.88], [9.71, 2.178, 23.633], [2.709, 7.425, 23.632], [4.46, 1.854, 21.819], [9.71, 7.429, 23.633], [9.723, 3.203, 19.817], [1.961, 9.346, 14.688], [7.977, 8.354, 17.801], [7.958, 9.83, 21.621], [9.723, 5.762, 19.907], [9.69, 8.402, 19.668], [4.518, 0.433, 17.96], [4.423, 2.951, 17.887], [7.959, 7.105, 21.818], [1.52, 6.098, 14.128], [6.269, 5.735, 19.991], [6.111, 1.748, 18.253], [2.724, 8.44, 19.731], [2.701, 3.188, 19.672], [9.756, 1.719, 18.413], [6.209, 0.74, 22.109], [9.527, 1.422, 16.349], [8.122, 3.064, 17.917], [9.709, 9.869, 23.575], [0.961, 8.576, 23.205], [4.459, 9.828, 21.624], [0.961, 1.857, 21.818], [7.944, 9.537, 19.55], [0.953, 4.314, 19.512], [4.46, 4.578, 21.624], [6.21, 2.176, 23.635], [6.21, 9.867, 23.58], [4.46, 8.574, 23.208], [7.901, 0.509, 18.183], [7.959, 1.857, 21.818], [2.709, 0.74, 22.11], [2.807, 6.975, 18.186], [0.959, 7.106, 21.817], [4.459, 9.574, 19.481], [9.709, 5.991, 22.11], [4.46, 3.325, 23.207], [2.683, 0.473, 19.858], [9.758, 9.434, 15.363], [-0.073, 7.642, 14.151], [10.06, 3.698, 14.951], [7.915, 5.744, 18.04], [3.534, 7.073, 14.262], [3.092, 0.889, 13.669], [1.554, 4.438, 15.915], [6.552, 3.533, 12.81], [2.464, 1.563, 16.0], [8.157, 3.033, 15.896], [8.236, 9.002, 12.056], [6.607, 1.774, 16.157], [6.472, 9.446, 14.074], [0.619, 1.409, 14.058], [0.924, 0.299, 17.898], [0.777, 0.191, 15.795], [0.96, 2.894, 17.911], [6.886, 1.623, 11.71], [9.146, 6.579, 15.89], [7.686, 10.044, 15.98]]}, "notes_on_the_results": {"known_limit": "Where our DFT code holds a lanthanide's 4f shell in the core, it uses pslibrary's PAW files with an added f projector. That projector was set by agreement with VASP, so a repeat in VASP isn't wholly independent. "}, "run_times": ["melt and quench of 2 cells with the learned potential PET-MAD, 64 runs (165 atoms): 2,134 to 5,197 s each on 4 vCPUs (AMD EPYC, Intel Xeon).", "r²SCAN relaxation in our DFT code, 128 runs (165 atoms): 143 to 984 s each on 16 vCPUs (AMD EPYC, Intel Xeon).", "HSE06 single point in our DFT code, 4 runs (165 atoms): 661 to 1,002 s each on 16 vCPUs (AMD EPYC, Intel Xeon)."]}